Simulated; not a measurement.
{"formula": "YAg3Sc2Te6", "space_group": "C2/m", "property": "Bader charges", "method": {"name": "r²SCAN+rVV10, with Bader's analysis of the density", "program": "our DFT code", "known_error": "In our tests on over 100 crystals, our DFT code's and VASP's mean charges of an element differed by 0.01 e in the median, and by about 0.3 e at most, in perchlorates, where our DFT code's match a calculation with all the electrons."}, "notes": ["A Bader charge is not an oxidation state: in a salt it's usually smaller, and in an alloy it also counts how the atoms share the space.", "Our own script averages the atoms' charges, and gives any maximum of the density on a bond between two like atoms of a non-metal or metalloid to those atoms.", "The values leave out spin–orbit coupling.", "The remaining notes are on the crystal's structure and ground state.", "r²SCAN+rVV10 puts Cu's and Ag's filled d levels too high, so such a compound's gap is typically 0.6 to 1.1 eV too narrow, and can close.", "With spin–orbit coupling a gap in r²SCAN+rVV10 is usually too narrow, so it needn't be nearer the real one than the gap without."], "values": {"mean_charges_e": {"Ag": 0.32, "Y": 1.84, "Sc": 1.69, "Te": -1.03}, "mean_basin_volumes_Å3": {"Ag": 20.5, "Y": 16.3, "Sc": 12.1, "Te": 37.4}}, "structure": {"cell": {"a": 7.364, "b": 12.762, "c": 7.355, "beta": 109.26}, "sites": [["Ag", "2a", 0, 0, 0], ["Ag", "4g", 0, 0.3398, 0], ["Y", "2d", 0, 0.5, 0.5], ["Sc", "4h", 0, 0.1679, 0.5], ["Te", "4i", 0.2351, 0, 0.7462], ["Te", "8j", 0.246, 0.1729, 0.2541]], "relaxed_in": "r²SCAN+rVV10", "starting_structure": "a calculated one from the Alexandria database"}, "ground_state": {"method": "r²SCAN+rVV10", "program": "our DFT code", "energy_above_hull_meV_per_atom": 65, "magnetic_order": "none"}, "run_times": {"this_property": ["Our DFT code, r²SCAN+rVV10 single point with Bader charges (12 atoms, 5×5×5 k-mesh): 16 s on 16 vCPUs (AMD EPYC)."]}}